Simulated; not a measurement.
{"formula": "Mg3VO4", "space_group": "P2/c", "property": "electronic permittivity and Born charges", "method": {"name": "HSE06 perturbation theory, with the ions held, on the structure from r²SCAN+U (U = 1 eV on V), in its magnetic order", "program": "dft", "known_error": "In our tests of HSE06 on 15 magnetic insulators, beside four in which it gave no value or didn't finish, the electronic permittivity was typically 6% from the measured one, and no crystal's mean error was much over 10%, except in two compounds of Eu, whose values were 20 and 51% too high."}, "notes": ["The indices and the reflectance, at normal incidence, hold well below the gap and above the vibrations, and the polarisability is by Clausius and Mossotti's relation. A single permittivity is a mean over directions, and the single index and the reflectance follow from the mean electronic permittivity. The principal indices are listed lowest first, and the birefringence is their spread.", "Tensors have x along a and y in the plane of a and b, and a Born tensor is that of the atom at its site's listed position, with a row for each direction of the field. An element's sites are numbered in the structure's order.", "The structure's stability wasn't tested in HSE06.", "The remaining notes are on the crystal's structure and ground state.", "In our tests on oxides, the gap in r²SCAN with a U missed measured ones by 0.5 eV on average, and was about as often too wide as too narrow.", "r²SCAN+U can choose the wrong magnetic order, or give one to a crystal that really has none."], "caution": "The crystal's structure or ground state is in some doubt; see the notes after the results.", "structure": {"cell": {"a": 5.203, "b": 5.996, "c": 5.162, "beta": 109.34}, "sites": [["Mg", "2e", 0, 0.1236, 0.25], ["Mg", "2e", 0, 0.626, 0.25], ["Mg", "2f", 0.5, 0.8769, 0.25], ["V", "2f", 0.5, 0.3792, 0.25], ["O", "4g", 0.2398, 0.3691, 0.5001], ["O", "4g", 0.2485, 0.1219, 0.9962]], "relaxed_in": "r²SCAN+U (U = 1 eV on V)", "starting_structure": "a calculated one from the Open Quantum Materials Database"}, "values": {"electronic_permittivity": 3.47, "refractive_index": 1.86, "principal_refractive_indices": [1.834, 1.852, 1.898], "birefringence": 0.064, "reflectance_below_the_gap": 0.091, "electronic_polarisability_Å3_per_formula_unit": 8.18, "electronic_permittivity_tensor": [[3.39, 0, -0.07], [0, 3.43, 0], [-0.07, 0, 3.58]], "born_charges_e": [{"site": "Mg1", "mean": 2.16, "tensor": [[2.24, 0, 0.1], [0, 2.22, 0], [0.11, 0, 2.03]]}, {"site": "Mg2", "mean": 2.09, "tensor": [[2.33, 0, 0.08], [0, 1.85, 0], [0.09, 0, 2.11]]}, {"site": "Mg3", "mean": 2.05, "tensor": [[1.83, 0, -0.11], [0, 2.29, 0], [-0.12, 0, 2.05]]}, {"site": "V", "mean": 1.63, "tensor": [[1.57, 0, -0.05], [0, 1.61, 0], [-0.05, 0, 1.72]]}, {"site": "O1", "mean": -1.94, "tensor": [[-2.07, -0.14, 0.08], [-0.17, -1.79, -0.12], [0.11, -0.16, -1.96]]}, {"site": "O2", "mean": -2.04, "tensor": [[-1.92, -0.11, -0.1], [-0.15, -2.2, -0.2], [-0.13, -0.21, -1.99]]}]}, "ground_state": {"method": "r²SCAN+U", "program": "dft", "energy_above_hull_meV_per_atom": 4, "magnetic_order": "antiferromagnetic"}, "notes_on_the_results": {"notes": ["The remaining notes are on the crystal's structure and ground state.", "The lowest calculated mixture of competing phases rests on the fitted energy of V, with which that metal's compounds are usually off by 0.1 eV for each of its atoms, and seldom by over 0.3. Alloys and other metal-rich compounds of V are left out in r²SCAN+U, and one of them might lower the mixture."]}, "run_times": {"this_property": ["HSE06 single point (32 atoms, 24 k-points, spin-polarised): 47 s on 16 vCPUs (AMD EPYC).", "HSE06 DFPT permittivity and Born charges with their ground state (32 atoms, 24 k-points, spin-polarised): 32 min on 32 vCPUs (AMD EPYC).", "Together these used 17 vCPU-hours."]}}